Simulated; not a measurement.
{"material": "amorphous GeO₂", "defect": "N in place of O", "method": "These results are calculated by density functional theory, in the hybrid HSE06 unless a key names another functional. The film is modelled by 6 periodic cells, with no surface, which were chosen from 11 for a low energy and a wide gap. First the learned potential PET-MAD-S 1.6 quenched them from the melt at about 60 K/ps, with springs to keep hot anions from pairing. r²SCAN then aged each by keeping whichever of over 100 local disturbances lowered it, and r²SCAN+rVV10 relaxed it to zero stress. Plain r²SCAN then relaxed its atoms once more. Each site is a random O atom of a cell. The film only relaxes about the defect, and isn't melted or annealed with it, so an impurity that was there during growth may be bonded otherwise. Our plane-wave PAW DFT code relaxed each charge at fixed volume and spin, first in r²SCAN (500 eV) from distorted starts and from the neighbouring charges' structures, and then in HSE06 (450 eV) from the best of those, at the k-point (¼, ¼, ¼), with Γ too for the band edges. Spin–orbit coupling and zero-point motion are left out. Charged cells have Kumagai and Oba's correction, and vertical levels that of Gake et al., both in our own code, with the film's dielectric constants from perturbation theory in r²SCAN, at Γ in one to three of its cells.", "known_error": "In our tests, mostly on vacancies, H and main-group guests in oxides and nitrides, a site's thermodynamic level in HSE06 moved by 0.05 eV in VASP at the same structures (root mean square), by 0.2 in a cell four times as large, and by 0.2 with 60% more starts, which moved a mean of six sites by 0.1. Most hardly moved, and a few by 1 eV or more. Those starts moved HSE06's vertical levels by 0.4 eV, and formation energies in both HSE06 and r²SCAN by 0.2, apart from two sites in Si₃N₄. Where we compared them, HSE06's gaps of such cells lay from about 1.5 eV under measured ones (SiO₂ and AlN) to about 1 over (Nb₂O₅), so whether a level near an edge is in a real film's gap isn't settled.", "check_against_measurements": "In HSE06, eleven vertical levels in amorphous oxides were 0.9 eV from measured absorption, photoemission and detrapping energies (root mean square), which misses our bar of 0.6, though an absorption also has the attraction that these leave out. The error in a change was 1.2 eV, against 2.1 for predicting none. HSE06's thermodynamic levels in two silicate glasses failed against redox potentials in melts: under 80% of pairs were in order, and changes were worse than predicting none. A melt compensates each charge and these cells don't, and the errors follow the defect's charge, by about 1 eV for each unit.", "definitions": "A level is the Fermi level at which two relaxed charges are equal in energy, whatever barrier lies between them. A vertical level keeps the atoms of its first charge, and has no attraction between electron and hole. Each method's edges are its own highest filled and lowest empty levels of the same cell with nothing added. They can be tail states, and they and the film's own traps can lie on the miscoordinated atoms that a fast quench leaves. U is the level at which a charge gains an electron less that at which it loses one. It is given only at sites where every carrier is on or beside the defect, so its mean needn't be the difference of the mean levels. A carrier counts as spread if under about half of it lies in a sphere of 15 atoms' volume. So small a cell can't hold a shallow, hydrogen-like state. A state with no unpaired electron is spin-restricted. Each method has its own state of each charge, which is the lowest that it found, except that one with a spread carrier has to be 0.7 eV lower to count, and one with a carrier trapped elsewhere 0.5 eV. Charges that weren't tried can be lower, as the film itself can trap further carriers. A bond is any contact within 0.45 Å of the covalent radii's sum that no third atom bridges at over 80°. Formation energies have the Fermi level at the method's own valence edge, and exchange atoms with N₂ molecules and O₂ molecules. They leave out what the glass itself gained, where undoing the defect shows a gain. An atom's spin or share is that in its Voronoi cell.", "charges_tried": ["+1", "0", "−1"], "site": "1 of 6", "place_angstrom": [2.2, 10.05, 10.9], "bonds_of_the_O_that_was_there_in_r2scan": "Ge at 1.75, Ge at 1.75 Å", "the_host_cells_atoms_by_number_of_bonds_in_r2scan": {"Ge": {"4": 36}, "O": {"2": 72}}, "structure_before_relaxing_made_from_the_r2scan_host": {"lattice_angstrom": [[11.444, -0.068, -0.373], [-0.068, 12.42, 0.459], [-0.373, 0.459, 12.699]], "positions_angstrom": {"Ge1": [3.76, 1.46, 8.54], "Ge2": [0.64, 10.19, 10.14], "Ge3": [9.76, 11.11, 5.65], "Ge4": [7.08, 12.01, 9.67], "Ge5": [5.91, 4.74, 8.58], "Ge6": [6.96, 0.12, 1.42], "Ge7": [3.32, 8.8, 7.38], "Ge8": [0.88, 7.41, 3.14], "Ge9": [10.49, 8.45, 7.55], "Ge10": [5.76, 1.45, 11.22], "Ge11": [6.03, 5.96, 5.7], "Ge12": [4.54, 4.21, 11.34], "Ge13": [0.27, 11.69, 3.42], "Ge14": [8.16, 3.76, 5.12], "Ge15": [1.44, 3.83, 12.11], "Ge16": [4.86, 7.42, 12.42], "Ge17": [2.68, 9.98, 2.54], "Ge18": [5.54, 9.24, 9.69], "Ge19": [11.09, 4.19, 6.23], "Ge20": [-0.17, 1.21, 6.78], "Ge21": [9.24, 10.26, 10.93], "Ge22": [9.39, 7.96, 2.38], "Ge23": [6.57, 2.08, 7.36], "Ge24": [7.41, 10.18, 3.67], "Ge25": [11.04, 1.77, 0.88], "Ge26": [1.26, 6.89, 6.11], "Ge27": [7.54, 7.35, 8.1], "Ge28": [8.21, 2.91, 2.11], "Ge29": [0.89, 6.27, 0.23], "Ge30": [9.81, 11.58, 0.73], "Ge31": [2.2, 9.34, 12.5], "Ge32": [4.9, 8.51, 4.62], "Ge33": [7.41, 5.89, 1.35], "Ge34": [0.74, 2.91, 9.08], "Ge35": [9.13, 7.42, 12.09], "Ge36": [1.94, 11.64, 7.79], "O37": [2.0, 11.35, 3.38], "O38": [0.73, 11.54, 9.04], "O39": [10.75, 7.72, 3.42], "O40": [8.85, 8.56, 10.79], "O41": [8.56, 11.0, 12.35], "O42": [9.99, 7.98, 0.74], "O43": [-0.13, 2.69, 5.87], "O44": [10.34, 1.03, 12.32], "O45": [4.0, 8.82, 8.98], "O46": [7.2, 0.84, 10.44], "O47": [-0.19, 7.68, 6.62], "O48": [9.27, 7.39, 8.2], "O49": [3.12, 3.36, 11.92], "O50": [4.82, 2.18, 7.36], "O51": [8.93, 3.19, 3.67], "O52": [0.53, 3.16, 10.78], "O53": [8.59, 9.48, 2.59], "O54": [8.43, 6.52, 2.62], "O55": [9.79, 12.65, 6.44], "O56": [5.65, 8.4, 11.22], "O57": [6.99, 0.42, 7.7], "O58": [0.75, 5.27, 5.72], "O59": [0.22, 4.37, 8.26], "O60": [11.0, 10.74, 1.7], "O61": [6.97, 1.68, 2.2], "O62": [11.59, 8.7, 8.89], "O63": [5.23, 5.09, 7.0], "O64": [6.9, 4.88, 4.66], "O65": [10.4, 6.26, 11.86], "O66": [4.81, 5.71, 12.12], "O67": [1.22, 12.79, 6.71], "O68": [9.61, 2.77, 1.06], "O69": [6.83, 8.86, 8.59], "O70": [6.88, 6.09, 9.13], "O71": [2.57, 7.23, 7.22], "O72": [4.83, 6.77, 4.71], "O73": [4.55, 9.16, 6.2], "O74": [8.69, -0.15, 1.33], "O75": [0.0, 0.98, 2.76], "O76": [1.9, 7.39, 4.55], "O77": [6.58, 8.83, 4.34], "O78": [4.05, 9.3, 3.34], "O79": [2.1, 10.03, 7.13], "O80": [0.99, 2.8, 0.84], "O81": [7.37, 2.39, 5.86], "O82": [7.71, 6.5, 12.42], "O83": [2.35, 2.47, 8.58], "O84": [0.73, 8.37, 12.38], "O85": [6.99, 3.35, 8.51], "O86": [9.37, 4.56, 6.12], "O87": [4.39, 1.25, 10.16], "O88": [9.79, 9.9, 6.9], "O89": [6.29, 11.24, 2.87], "O90": [8.56, 11.1, 9.56], "O91": [7.15, 7.08, 6.42], "O92": [11.1, 10.93, 4.53], "O93": [5.89, 3.14, 11.66], "O94": [1.48, 8.75, 2.23], "O95": [4.52, 4.48, 9.6], "O96": [3.01, 10.24, 0.84], "O97": [10.94, 10.61, 10.99], "O98": [3.29, 8.02, 12.79], "O99": [8.21, 11.12, 4.89], "O100": [0.92, 6.08, 1.99], "O101": [5.96, 0.07, 0.0], "O102": [3.44, 12.25, 8.41], "O103": [5.73, 10.94, 10.03], "O104": [7.15, 4.21, 1.62], "O105": [1.58, 5.57, 12.19], "O106": [-0.32, 1.65, 8.48], "O107": [6.05, 6.98, 1.27], "N108": [2.2, 10.05, 10.9]}}, "gap_in_hse06_ev": 5.41, "gap_in_r2scan_ev": 4.13, "levels": [{"charges": "+1/0", "above_valence_edge_in_hse06_ev": 2.04, "below_conduction_edge_in_hse06_ev": 3.37, "above_valence_edge_in_r2scan_ev": 0.94}, {"charges": "0/−1", "above_valence_edge_in_hse06_ev": 3.4, "below_conduction_edge_in_hse06_ev": 2.0, "above_valence_edge_in_r2scan_ev": 2.52}], "vertical_levels": [{"from_charge": "0", "to_charge": "+1", "above_valence_edge_in_hse06_ev": -0.15, "below_conduction_edge_in_hse06_ev": 5.55, "notes_on_hse06": ["Here it lies within the valence band."]}, {"from_charge": "0", "to_charge": "−1", "above_valence_edge_in_hse06_ev": 4.7, "below_conduction_edge_in_hse06_ev": 0.7}, {"from_charge": "−1", "to_charge": "0", "above_valence_edge_in_hse06_ev": 2.17, "below_conduction_edge_in_hse06_ev": 3.24}], "u_by_charge_in_hse06_ev": {"0": 1.36}, "states_in_hse06": [{"charge": "+1", "unpaired_electrons": 0, "carriers": "on or beside the defect", "lowest_of_the_charges_tried_at_fermi_levels": "below 2.04 eV", "formation_energy_in_hse06_ev": 2.65, "formation_energy_in_r2scan_ev": 3.65, "correction_included_in_hse06_ev": 0.28, "bonds_of_the_added_N": "O at 1.40, Ge at 1.83, Ge at 1.83 Å", "new_bonds_between_anions": ["O38–N108 at 1.40 Å"], "other_minima": [{"uncorrected_energy_over_this_in_hse06_ev": 0.61, "unpaired_electrons": 2}], "unpaired_electrons_tried_in_either_method": [0, 2], "starts": {"HSE06": 2, "r²SCAN": 16}, "largest_force_ev_per_angstrom": 0.025, "relaxed_positions_of_atoms_that_moved_over_0.15_angstrom": {"Ge1": [3.66, 1.62, 8.54], "Ge2": [0.53, 9.24, 10.53], "Ge3": [9.88, 11.05, 5.81], "Ge4": [6.8, 11.98, 9.6], "Ge7": [3.27, 8.53, 7.51], "Ge9": [10.51, 8.17, 7.48], "Ge15": [1.48, 3.89, 12.25], "Ge18": [5.57, 9.07, 9.67], "Ge19": [11.12, 3.89, 6.35], "Ge20": [-0.36, 0.93, 7.37], "Ge21": [9.17, 10.36, 10.73], "Ge23": [6.42, 2.12, 7.31], "Ge25": [11.15, 1.8, 1.0], "Ge26": [1.22, 6.6, 6.05], "Ge31": [2.48, 9.53, 12.47], "Ge34": [0.57, 2.88, 9.34], "Ge35": [9.05, 7.54, 12.03], "Ge36": [2.18, 11.41, 8.45], "O38": [2.27, 11.28, 10.25], "O39": [10.78, 8.0, 3.34], "O41": [8.82, 11.08, 12.26], "O43": [0.05, 2.29, 6.34], "O44": [10.56, 1.03, 12.46], "O45": [4.17, 8.3, 8.98], "O46": [6.99, 0.71, 10.44], "O47": [-0.25, 7.42, 6.51], "O48": [9.26, 7.24, 8.23], "O50": [4.69, 2.47, 7.43], "O52": [0.46, 3.26, 11.01], "O53": [8.33, 9.41, 2.48], "O55": [9.64, 12.5, 6.75], "O57": [6.65, 0.45, 7.67], "O58": [0.79, 4.94, 5.81], "O59": [0.06, 4.27, 8.41], "O60": [10.88, 10.77, 1.92], "O62": [11.68, 8.16, 8.81], "O65": [10.4, 6.5, 11.63], "O67": [0.68, 12.02, 7.87], "O71": [2.48, 7.02, 7.18], "O72": [4.95, 6.83, 4.65], "O73": [4.25, 9.12, 6.21], "O74": [8.63, -0.08, 1.15], "O76": [1.8, 7.14, 4.49], "O77": [6.55, 9.1, 4.66], "O79": [2.14, 9.83, 7.75], "O80": [1.09, 2.88, 1.02], "O81": [7.2, 2.34, 5.79], "O83": [2.13, 2.4, 8.74], "O84": [0.89, 8.44, 12.17], "O86": [9.42, 4.24, 6.14], "O88": [9.93, 9.71, 6.94], "O90": [8.34, 11.19, 9.47], "O92": [11.3, 11.11, 4.78], "O94": [1.64, 8.74, 2.17], "O96": [3.1, 10.39, 0.87], "O97": [10.87, 10.47, 10.38], "O98": [3.39, 8.14, 12.87], "O99": [8.49, 11.08, 4.79], "O100": [0.74, 6.22, 1.88], "O102": [3.43, 12.54, 8.11], "O103": [5.51, 10.82, 9.84], "O106": [-0.55, 1.57, 8.99], "N108": [2.2, 9.95, 10.71]}}, {"charge": "0", "unpaired_electrons": 1, "carriers": "on or beside the defect", "lowest_of_the_charges_tried_at_fermi_levels": "above 2.04 eV and below 3.40 eV", "formation_energy_in_hse06_ev": 4.69, "formation_energy_in_r2scan_ev": 4.59, "bonds_of_the_added_N": "Ge at 1.84, Ge at 1.84 Å", "atoms_with_most_spin": [{"atom": "N108", "spin": 0.93}], "unpaired_electrons_tried_in_either_method": [1], "starts": {"HSE06": 1, "r²SCAN": 14}, "largest_force_ev_per_angstrom": 0.015, "relaxed_positions_of_atoms_that_moved_over_0.15_angstrom": {"N108": [2.33, 10.04, 10.82]}}, {"charge": "−1", "unpaired_electrons": 0, "lowest_of_the_charges_tried_at_fermi_levels": "above 3.40 eV", "formation_energy_in_hse06_ev": 8.09, "formation_energy_in_r2scan_ev": 7.11, "correction_included_in_hse06_ev": 0.27, "bonds_of_the_added_N": "Ge at 1.74, Ge at 1.74 Å", "unpaired_electrons_tried_in_either_method": [0], "starts": {"HSE06": 1, "r²SCAN": 9}, "largest_force_ev_per_angstrom": 0.028, "relaxed_positions_of_atoms_that_moved_over_0.15_angstrom": {"Ge29": [1.0, 6.37, 0.26], "Ge31": [2.29, 9.44, 12.33], "O38": [0.59, 11.46, 8.86], "O39": [10.75, 7.42, 3.47], "O45": [4.11, 8.61, 8.97], "O47": [-0.13, 7.83, 6.61], "O53": [8.73, 9.45, 2.81], "O58": [0.66, 5.27, 5.85], "O59": [0.1, 4.34, 8.36], "O62": [11.42, 8.77, 8.95], "O76": [1.94, 7.25, 4.61], "O84": [0.77, 8.49, 12.54], "O88": [9.65, 9.83, 6.78], "O94": [1.26, 8.92, 2.56], "O100": [1.12, 6.13, 2.0], "N108": [2.35, 10.14, 10.74]}}]}